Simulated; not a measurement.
{"formula": "MgAg5Ga6", "space_group": "C2/m", "property": "electric field gradients and quadrupole couplings", "method": {"name": "r²SCAN", "program": "dft", "known_error": "In our tests on 74 crystals, 83 quadrupole couplings of various elements lay typically 10% from the measured ones, and within 25% four times in five, though small ones can be far off."}, "notes": ["The gradients are for atoms at rest. Vzz is the tensor's principal value of largest size. A coupling is the size of eQVzz/h, for the isotope's tabulated quadrupole moment Q (Stone, IAEA, INDC(NDS)-0833, 2021). A site's number counts its element's sites in the structure's order."], "caution": "Some of these results are doubtful; see the notes after them.", "structure": {"cell": {"a": 9.124, "b": 8.916, "c": 5.184, "beta": 101.23}, "sites": [["Mg", "2a", 0, 0, 0], ["Ag", "2d", 0, 0.5, 0.5], ["Ag", "4g", 0, 0.3313, 0], ["Ag", "4h", 0, 0.1667, 0.5], ["Ga", "4i", 0.2528, 0, 0.738], ["Ga", "8j", 0.2457, 0.3323, 0.7512]], "relaxed_in": "r²SCAN", "starting_structure": "a calculated one from the Alexandria database"}, "values": {"sites": {"Mg": {"Vzz_1e21_V_per_m2": -0.7, "asymmetry": 0.38, "isotope": "25Mg", "quadrupole_coupling_size_MHz": 3.39, "highest_NQR_line_MHz": 0.991}, "Ag1": {"Vzz_1e21_V_per_m2": -2.32, "asymmetry": 0.32}, "Ag2": {"Vzz_1e21_V_per_m2": 1.62, "asymmetry": 0.61}, "Ag3": {"Vzz_1e21_V_per_m2": 2.11, "asymmetry": 0.97}, "Ga1": {"Vzz_1e21_V_per_m2": -5.19, "asymmetry": 0.03, "Vzz_axis": "at 33° to its shortest bond (to Ag)", "isotope": "69Ga", "quadrupole_coupling_size_MHz": 21.5, "highest_NQR_line_MHz": 10.7}, "Ga2": {"Vzz_1e21_V_per_m2": -5.27, "asymmetry": 0.16, "Vzz_axis": "at 32° to its shortest bond (to Ag)", "isotope": "69Ga", "quadrupole_coupling_size_MHz": 21.8, "highest_NQR_line_MHz": 10.9}}}, "ground_state": {"method": "r²SCAN", "program": "dft", "energy_above_hull_meV_per_atom": 60, "magnetic_order": "none"}, "notes_on_the_results": {"notes": ["By Löwdin's projections, Ga1's p orbital along the axis of Vzz holds 0.98 electrons, and the two across it 0.67 each on average; Ga2's p orbital along the axis of Vzz holds 0.99 electrons, and the two across it 0.67 each on average. These counts move charge from anions to cations, so they compare only between sites with like neighbours, and to about 0.03 electron. In our tests such counts followed large changes of a gradient, but not always those of about 10%.", "At Mg, Ag1, Ag2 and Ag3, a coarser mesh of k-points may change the gradient by up to a quarter, or by 0.04 × 10²¹ V/m² where it is small.", "Where the asymmetry is near 1, Vzz's sign and axis say little."]}, "run_times": {"this_property": ["r²SCAN single point with electric field gradients, 2 runs (12 atoms): 17 s (480 k-points) and 35 s (1,008 k-points) on 16 vCPUs (AMD EPYC).", "r²SCAN single point (12 atoms, 500 k-points): 27 s on 16 vCPUs (AMD EPYC).", "Together these used 21 vCPU-minutes."]}}